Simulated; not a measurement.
{"formula": "CoSnAs", "space_group": "P2_1/c", "property": "orbital make-up of the electronic states", "method": {"name": "r²SCAN, with Löwdin's projections of the states", "program": "our DFT code", "known_error": "In our tests on 61 crystals, our DFT code and VASP agreed within 0.05 eV on a centre and 1 point on a share nine times in ten, but another choice of orbitals often changes a share by 10 to 60% of itself, and typically moves a centre by 0.1 eV, or by 0.3 for an early metal's d and 0.7 for a metal's p."}, "notes": ["Our DFT code projects the states on free atoms' orbitals, made orthogonal by Löwdin's method, and our own script averages over energy, so counts and shares are approximate.", "A shell's centre is the mean energy of the middle 80% of its filled states, over all its element's atoms, and its marks are the means around their 10% and 90% points. Its count includes its share of the bonds, so a formally empty shell has one too.", "Energies are from the Fermi level, and states are counted down to −12 eV, or −17 for Sn 5s, Sn 5p, As 4s and As 4p. A shell may have gaps between its marks, so its centre is a mean and needn't be a level. Weight in a distant band can pull a mark far out, and the centre too.", "Densities of states are of both spins, and are converged to about 5%, except beside narrow peaks and in dips. Those at the Fermi level are averaged over about 0.1 eV, so beside a steep edge they take in its tail.", "The rest of the states lies in shells that aren't named, such as most elements' outer s, or in no orbital, as between the atoms. Most metals' empty p shells aren't projected on, so their neighbours' counts and shares take in part of that weight.", "These states are calculated without spin–orbit coupling, which would split Sn 5p.", "The remaining notes are on the crystal's structure and ground state.", "r²SCAN puts the magnetic metals Cr, Fe and Co too low in energy beside many of their compounds, so one that has been made can seem unstable, most of all where that element is among its competing phases. r²SCAN puts grey tin, the reference for Sn, about 0.1 eV per atom too far below white tin, the metal (against the real difference in Mehl et al., arXiv:2010.07168). So a metal's formation energy can be about 0.1 eV too high for each Sn atom, as our fit to measured intermetallics also finds, with a wide scatter. That changes its energy above the hull only where elemental Sn is a competing phase."], "values": {"filled_shells": {"Co 3d": {"electrons_per_atom": 8.0, "centre_eV": -1.63, "lower_mark_eV": -3.6, "upper_mark_eV": -0.6}, "Sn 5s": {"electrons_per_atom": 1.6, "centre_eV": -6.73, "lower_mark_eV": -9.5, "upper_mark_eV": -2.6}, "Sn 5p": {"electrons_per_atom": 2.4, "centre_eV": -3.16, "lower_mark_eV": null, "upper_mark_eV": -0.6}, "As 4s": {"electrons_per_atom": 1.7, "centre_eV": -11.09, "lower_mark_eV": -12.6, "upper_mark_eV": -5.7}, "As 4p": {"electrons_per_atom": 3.5, "centre_eV": -3.49, "lower_mark_eV": -6.6, "upper_mark_eV": -1.0}}, "states_at_the_fermi_level_per_eV_per_atom": 0.45, "mean_states_per_eV_per_atom_in_ranges_from_the_fermi_level": {"−1.5 to 0 eV": 1.24, "−0.3 to 0 eV": 0.58, "0 to 0.3 eV": 0.44, "0 to 1.5 eV": 0.36}, "shares_at_the_fermi_level_percent": {"Co 3d": 43, "As 4p": 25, "Sn 5p": 23, "As 4s": 2, "Sn 5s": 2, "the rest": 5}, "states_at_the_fermi_level_per_eV_per_atom_of_its_element": {"Co 3d": 0.58, "Sn 5s": 0.027, "Sn 5p": 0.31, "As 4s": 0.032, "As 4p": 0.33}}, "structure": {"cell": {"a": 6.232, "b": 6.046, "c": 6.27, "beta": 114.78}, "sites": [["Co", "4e", 0.1979, 0.022, 0.1983], ["Sn", "4e", 0.3578, 0.6408, 0.1224], ["As", "4e", 0.1462, 0.1409, 0.8378]], "relaxed_in": "r²SCAN", "starting_structure": "a calculated one from the Alexandria database"}, "ground_state": {"method": "r²SCAN", "program": "our DFT code", "energy_above_hull_meV_per_atom": 66, "magnetic_order": "none"}, "notes_on_the_results": {"notes": ["Part of Sn 5p lies far down, among the s bands, which pull its lower mark down to −9.1 eV, so that isn't given as a value.", "Within 1.5 eV of the Fermi level the density of states, per eV and atom and averaged over about 0.1 eV, is highest (2.18) at −1.45 eV. It stays above half of that from −1.93 to −0.53 eV, which reaches beyond those 1.5 eV. Within 1.5 eV of the Fermi level it is lowest (0.15) at +0.85 eV."]}, "run_times": {"this_property": ["Our DFT code, r²SCAN single point with density of states (12 atoms, 252 k-points, 1,584-point k-mesh for the density of states): 54 s on 16 vCPUs (AMD EPYC)."]}}